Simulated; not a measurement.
{"property": "adsorption energy", "adsorbate": "Ru(chd)(CO)3", "adsorbate_name": "tricarbonyl(1,3-cyclohexadiene)ruthenium", "adsorbate_formula": "C9H8O3Ru", "surface": "bare Cu₂O(111)", "series": ["Adsorption of compounds of Ru on bare Cu₂O(111), changing the ligands", "Adsorption of Ru(chd)(CO)3 on bare oxides, changing the oxide"], "definition": "The energy of the slab with one adsorbate, less those of the relaxed clean slab and the free adsorbate, so that a negative one means binding. It has no zero-point, thermal or spin–orbit term.", "method": "Plane-wave PAW DFT, with a dipole correction and Gaussian smearing of 0.01 eV, extrapolated to none. r²SCAN+rVV10 relaxed the slabs at a cutoff of 570 eV with the Γ point. rev-vdW-DF2, RPBE-D3, HSE06-D3 and ωB97M-V are self-consistent single points on those structures, at 510 eV (570 for ωB97M-V). D3 is the dftd3 library's, with zero damping for RPBE and Becke–Johnson damping for HSE06. The free adsorbate is in a box, at Γ, relaxed from a conformer that the learned potential OrbMol chose. The DFT code's cutoffs are the middle of a smooth edge, and its single points have its search for lower electronic states. The slab's runs have no spin, and that with the adsorbate was tested for a magnetic state.", "slab": "The slab was cut from the bulk crystal, with 4 trilayers, of which the lowest 2 are held. Its back is bare and relaxed. Its cell has 32 O and 64 Cu, and one adsorbate on one side, which is 0.81 per nm².", "search": "The learned potential PET-MAD with D3 and another learned potential proposed poses from 240 starts and 48 further moves. DFT took a few steps in 14 trials, and went on to relax 5. The search was for the whole molecule, and didn't look for its reactions, whose products may lie much lower. A further search with PET-MAD, from 80 more starts, let the molecule's ligands slip on its metal, and DFT's trials include its best whole poses. Starts were put in contact, so a barrier may lie between the gas and a structure here.", "known_errors": "Against 25 measured energies of small molecules on bare MgO, TiO₂ and ZnO, r²SCAN+rVV10 passed our check. It missed them by 0.12 eV on average (20% of their mean), always binding too strongly, and changes between like cases by 0.08 eV (23%). The other methods' errors in the energies were 9% in rev-vdW-DF2, 17% in RPBE-D3, 24% in HSE06-D3 and 19% in ωB97M-V. None of those adsorbates had Ru, so this case counts as unchecked. In 76 adsorptions of molecules on silicon and, less often, its oxide and nitride, mostly weak ones, the mean differences from our values corrected to CCSD(T) were 8% (0.05 eV) for r²SCAN+rVV10, 10% for rev-vdW-DF2, 12% for ωB97M-V, 15% for RPBE-D3 and 17% for HSE06-D3. In 70 random cases, two searches that were at least as thorough as this one differed by over 0.05 eV in five (by up to 1.2 eV, or about 50%), and in a sixth only one of them found a minimum with the molecule whole. So a lower structure is missed in a few per cent or more. In 25 cases, 1.3 to 2 times the area moved the energy by 0.02 eV on average (1%), and 0.19 at most. In 27 cases on nine crystalline faces, a slab half as thick again moved it by 0.01 eV on average (1%) and 0.08 at most, but on rutile TiO₂(110) the thickness moved it by up to 0.3 eV (12%).", "notes": ["This is the stoichiometric face, whose singly bonded Cu have sunk sideways, 1.6 Å from their sites, and move easily. A face without them may be more stable, and wasn't tried.", "Relaxed again without the adsorbate, the slab ended 0.12 eV below its first form in r²SCAN+rVV10, and the energies count from that lower one. The search was then made again on the lowered slab, and its counts are of that second one."], "adsorption_energy_eV": {"r²SCAN+rVV10": -1.74, "rev-vdW-DF2": -1.3, "RPBE-D3": -1.55, "HSE06-D3": -1.84, "ωB97M-V": -1.57}, "agreement": "The 5 functionals agree on the sign. They span 0.54 eV, or 31% of r²SCAN+rVV10's value.", "lower_product_from_another_start": {"about": "So in r²SCAN+rVV10 the whole adsorbate is at best metastable. The barrier to this wasn't calculated and may be high, and other products may lie lower.", "binding": "It is split into C3O3Ru (bonded to the surface's Cu and O) and C6H8 (bonded to the surface's Cu). Within the adsorbate 4 Ru–C bonds opened.", "energy_from_the_same_zero_eV": {"r²SCAN+rVV10": -1.89, "rev-vdW-DF2": -1.42, "RPBE-D3": -2.2, "HSE06-D3": -1.85, "ωB97M-V": -1.43}}, "in_r²SCAN+rVV10": {"geometry": {"about": "A bond here is a distance within 0.4 Å of the sum of two covalent radii, or 0.3 Å with H.", "binding": "1 of its O is bonded to 1 Cu of the surface; 1 of its C is bonded to 1 Cu of the surface; 1 of its C is bonded to 1 Cu and 1 O of the surface; its Ru is bonded to 2 Cu of the surface. Within the slab 1 Cu–O bond opened.", "bonds_to_the_surface": {"adsorbate O (which had bonds to 1 C) to surface Cu (which had bonds to 1 O)": {"ang": [1.85], "bond_index_ICOBI": [0.3]}, "adsorbate C (which had bonds to 1 O and 1 Ru) to surface Cu (which had bonds to 1 O)": {"ang": [1.98], "bond_index_ICOBI": [0.39]}, "adsorbate C (which had bonds to 1 O and 1 Ru) to surface O (which had bonds to 3 Cu)": {"ang": [1.32], "bond_index_ICOBI": [1.2]}, "adsorbate Ru (which had bonds to 7 C) to surface Cu (which had bonds to 2 O)": {"ang": [2.69, 2.94], "bond_index_ICOBI": [0.12, 0.09]}, "adsorbate C (which had bonds to 1 O and 1 Ru) to surface Cu (which had bonds to 2 O)": {"ang": [2.08], "bond_index_ICOBI": [0.29]}}, "height_of_its_lowest_C_over_the_outermost_O_ang": 0.56, "its_most_changed_bonds_free_and_adsorbed_ang": {"Ru–C": [[1.914, 2.193], [2.224, 2.353], [2.194, 2.246], [1.907, 1.949]], "C–O": [[1.146, 1.289], [1.146, 1.165], [1.146, 1.148]], "C–C": [[1.433, 1.403], [1.415, 1.424], [1.514, 1.509], [1.434, 1.429]]}, "largest_move_in_the_slab_but_for_H_ang": {"O": 1.23}, "shortest_distance_to_its_periodic_images_ang": 5.52}, "parts_of_the_energy_eV": {"straining_the_slab": 3.04, "straining_the_adsorbate": 2.44, "between_its_periodic_images_without_the_slab": -0.01, "joining_the_two_in_those_shapes": -7.21}, "rVV10's_term_within_the_whole_eV": -0.8, "bader_charges_e": {"net_on_the_adsorbate's_atoms": 0.2, "at_its_closest_bonds_before_and_after": {"adsorbate O (which had bonds to 1 C)": [-1.19, -1.2], "surface Cu (which had bonds to 1 O)": [0.33, 0.62], "surface O (which had bonds to 3 Cu)": [-1.07, -1.2], "adsorbate C (which had bonds to 1 O and 1 Ru)": [1.0, 0.84]}}, "dipole_of_the_free_adsorbate_debye": 3.11, "shift_of_the_vacuum_level_on_adsorption_eV": -0.79, "other_relaxed_structures": [{"binding": "Its Ru is bonded to 2 Cu of the surface; 1 of its C is bonded to 1 Cu and 1 O of the surface; 1 of its O is bonded to 1 Cu of the surface; 1 of its C is bonded to 1 Cu of the surface. Within the slab 1 Cu–O bond opened.", "closest_bonds": ["adsorbate Ru (which had bonds to 7 C) to surface Cu (which had bonds to 1 O), 2.60 Å", "adsorbate Ru (which had bonds to 7 C) to surface Cu (which had bonds to 2 O), 2.60 Å"], "energy_from_the_same_zero_eV": -1.63}, {"binding": "1 of its C is bonded to 1 Cu of the surface.", "closest_bonds": ["adsorbate C (which had bonds to 1 O and 1 Ru) to surface Cu (which had bonds to 1 O), 1.97 Å"], "energy_from_the_same_zero_eV": -1.38}], "structure": {"about": "In Å, from the slab's nearest atom, with z along the outward normal.", "cell_ang": [[11.965, 0.0, 0.0], [-5.982, 10.362, 0.0], [0.0, 0.0, 30.0]], "adsorbate": ["Ru 1.65 2.00 1.54", "C 3.80 0.15 2.81", "C 3.62 1.28 3.84", "C 2.31 2.00 3.64", "C 1.11 1.23 3.48", "C 1.27 0.09 2.65", "C 2.53 -0.12 2.06", "H 4.11 -0.78 3.31", "H 4.61 0.39 2.11", "H 3.62 0.88 4.86", "H 4.45 1.99 3.79", "H 2.21 2.96 4.15", "H 0.16 1.50 3.91", "H 0.41 -0.50 2.37", "H 2.58 -0.87 1.28", "C 3.43 2.72 1.24", "O 4.49 3.11 1.54", "C 0.80 3.67 1.77", "O 0.30 4.67 2.06", "C -0.12 1.21 0.51", "O -1.30 1.68 0.74"], "nearest_atoms_of_the_slab": ["O 0.00 0.00 0.00", "Cu -2.13 2.08 -0.87", "Cu 3.01 2.63 -0.69", "Cu 0.47 2.74 -0.76", "Cu 1.65 0.64 -1.06", "O 2.99 -0.72 -1.23", "Cu 3.08 -2.48 -0.76", "O 6.12 0.69 -0.08", "Cu -1.53 -0.75 -0.68", "Cu 4.63 -0.04 -0.76", "Cu 4.85 4.97 -0.71", "Cu 6.27 2.30 -0.87", "O 3.34 5.63 -0.02", "Cu 1.81 5.15 -0.88", "O 0.10 4.58 -1.23", "Cu -1.40 5.58 -0.84", "O 6.39 4.11 -1.22", "O 3.08 -4.13 -0.07", "O -2.72 2.64 -2.51", "O 3.38 2.68 -2.55"]}}, "orbital_levels_from_the_vacuum_eV": {"about": "A thin slab's edges differ from a thick crystal's, and may be those of either face. An empty level within 1.2 eV of the vacuum is left out.", "r²SCAN+rVV10": {"free_adsorbate": {"highest_filled": -5.76, "lowest_empty": -1.55}, "clean_slab_on_the_mesh": {"highest_filled": -5.03, "lowest_empty": -4.17}, "with_the_adsorbate_on_the_mesh": {"highest_filled": -4.24, "lowest_empty": -3.31, "shares_of_those_on_the_adsorbate": [0.0, 0.03]}}, "HSE06": {"free_adsorbate": {"highest_filled": -6.18}, "clean_slab_on_the_mesh": {"highest_filled": -5.62, "lowest_empty": -3.61}, "with_the_adsorbate_on_the_mesh": {"highest_filled": -4.86, "lowest_empty": -2.87, "shares_of_those_on_the_adsorbate": [0.0, 0.16]}}}, "runs_below": "They are those on the slab with its adsorbate, and any that ran out of memory. The references' had like inputs, and are left out with their warnings. The first steps were stopped after six on purpose, which the DFT code can call a failure.", "run_times": ["relaxations with a learned potential, and not DFT, 2 runs (117 atoms): 56 to 80 s each on one shared H100.", "search for poses with the learned potential PET-MAD-S 1.6.0 and D3, 4 runs (117 atoms): 1,303 to 1,612 s each on 16 vCPUs (AMD EPYC, Intel Xeon).", "r²SCAN+rVV10 first steps from several poses in the DFT code, 8 runs (117 atoms): 363 to 659 s each on 8 vCPUs (AMD EPYC, Intel Xeon).", "r²SCAN+rVV10 relaxation, 9 runs (117 atoms): 305 to 1,875 s each on 8 vCPUs (AMD EPYC, Intel Xeon).", "r²SCAN+rVV10 single point, 4 runs (117 atoms): 599 to 1,957 s each on 8 vCPUs (AMD EPYC, Intel Xeon).", "run in the DFT code that needed more memory, 4 runs: 208 to 1,513 s each on 8 vCPUs (AMD EPYC, Intel Xeon).", "r²SCAN+rVV10 single point, 2 runs (117 atoms): 344 to 382 s each on 16 vCPUs (AMD EPYC).", "rev-vdW-DF2 and RPBE single points, 2 runs (117 atoms): 101 to 117 s each on 8 vCPUs (Intel Xeon).", "HSE06 single point, 2 runs (117 atoms): 710 to 1,676 s each on 8 vCPUs (AMD EPYC, Intel Xeon).", "ωB97M-V single point, 2 runs (117 atoms): 4,310 to 5,294 s each on 16 vCPUs (Intel Xeon)."]}